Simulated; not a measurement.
{"formula": "Li4Ge", "space_group": "P2_13", "property": "electric field gradients and quadrupole couplings", "method": {"name": "r²SCAN", "program": "dft", "known_error": "In our tests on 74 crystals, 83 quadrupole couplings of various elements lay typically 10% from the measured ones, and within 25% four times in five, though small ones can be far off."}, "notes": ["The gradients are for atoms at rest. Vzz is the tensor's principal value of largest size. A coupling is the size of eQVzz/h, for the isotope's tabulated quadrupole moment Q (Stone, IAEA, INDC(NDS)-0833, 2021). A site's number counts its element's sites in the structure's order."], "caution": "The crystal's structure or ground state is in some doubt; see the notes after the results.", "values": {"sites": {"Li1": {"Vzz_1e21_V_per_m2": 0.19, "asymmetry": 0.0, "Vzz_axis": "along ⟨111⟩", "isotope": "7Li", "quadrupole_coupling_size_MHz": 0.183, "highest_NQR_line_MHz": 0.092}, "Li2": {"Vzz_1e21_V_per_m2": 0.23, "asymmetry": 0.66, "Vzz_axis": "at 83° to its shortest bond (to Ge)", "isotope": "7Li", "quadrupole_coupling_size_MHz": 0.227, "highest_NQR_line_MHz": 0.121}, "Ge": {"Vzz_1e21_V_per_m2": -1.42, "asymmetry": 0.0, "isotope": "73Ge", "quadrupole_coupling_size_MHz": 6.73, "highest_NQR_line_MHz": 1.12}}}, "structure": {"cell": {"a": 6.866}, "sites": [["Li", "4a", 0.3135, 0.3135, 0.3135], ["Li", "12b", 0.0666, 0.6242, 0.2041], ["Ge", "4a", 0.9502, 0.9502, 0.9502]], "relaxed_in": "r²SCAN", "starting_structure": "a calculated one from the Open Quantum Materials Database"}, "ground_state": {"method": "r²SCAN", "program": "dft", "energy_above_hull_meV_per_atom": 3, "magnetic_order": "none"}, "notes_on_the_results": {"notes": ["The remaining notes are on the crystal's structure and ground state.", "In r²SCAN, a gap as narrow as this crystal's is often half the real one, or less."]}, "run_times": {"this_property": ["r²SCAN single point with electric field gradients (20 atoms, 128 k-points): 19 s on 4 vCPUs (Intel Xeon)."]}}